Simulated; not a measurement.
{"formula": "CaGaN", "space_group": "P4/nmm", "property": "Seebeck coefficient against doping and temperature", "of": {"carriers": "holes"}, "method": {"name": "Boltzmann equation at a constant relaxation time, on r²SCAN's bands with spin–orbit coupling", "program": "The DFT code and BoltzTraP2 26.3.1", "known_error": "In our tests on six undoped semimetals at 300 K, it had the wrong sign in four, and missed the measured coefficients by 9 to 177 μV/K. In later tests with the DFT code on ScAs and WSi₂, whose bands overlap by over 1 eV, it had the right signs, and missed their small coefficients by up to 7 μV/K. Our only test on a doped crystal whose bands overlap by over 0.1 eV in r²SCAN was Cu₃SbSe₄, which is really a semiconductor, and there it missed measured coefficients by up to 340 μV/K."}, "notes": ["Each mass is that of one parabolic band with as many holes and the same conductivity or Seebeck coefficient. Those are of the holes alone, and count the undoped crystal's own among them. The Seebeck mass is null where no such band was found.", "The values without an axis are for grains of all orientations side by side.", "While one sign of carrier conducts, the coefficient depends on how the relaxation time changes with energy, and not on its length. The second set of values has scattering in proportion to the density of states, which in doped crystals missed measurements by more, nearly always falling short, and sometimes had the wrong sign. Among undoped semimetals it had the measured sign in CoSi, NbP, NbAs, TaAs and ScAs, but on r²SCAN's bands not in Fe₂VAl.", "Doping only moves the Fermi level in the static crystal's bands, which is crude at 10²¹ per cm³. Phonon drag and polarons are left out, and whether the crystal can be so doped or so heated isn't calculated."], "caution": "Some of these results are doubtful; see the notes after them.", "structure": {"origin_choice": 2, "cell": {"a": 3.562, "c": 7.503}, "sites": [["Ca", "2c", 0.25, 0.25, 0.1488], ["Ga", "2c", 0.25, 0.25, 0.5822], ["N", "2c", 0.25, 0.25, 0.8276]], "relaxed_in": "r²SCAN", "starting_structure": "a measured one from the Crystallography Open Database"}, "values": {"net_doping_per_cm3": [1e+18, 1e+19, 1e+20, 1e+21], "seebeck_coefficient_microvolt_per_K": {"300 K": [-6, -6, -6, -6], "600 K": [-11, -11, -11, -12], "900 K": [-17, -17, -17, -18]}, "seebeck_coefficient_with_scattering_by_density_of_states_microvolt_per_K": {"300 K": [-7, -7, -7, -4], "600 K": [-13, -13, -12, -8], "900 K": [-17, -17, -17, -14]}, "seebeck_coefficient_by_axis_microvolt_per_K": {"a": {"300 K": [-6, -6, -6, -7], "600 K": [-12, -12, -12, -13], "900 K": [-18, -18, -18, -20]}, "c": {"300 K": [3, 3, 3, 1], "600 K": [5, 5, 5, 0], "900 K": [4, 4, 4, -4]}}, "conductivity_over_relaxation_time_1e18_per_ohm_m_s": {"300 K": [360, 360, 360, 330], "600 K": [360, 360, 360, 330], "900 K": [360, 360, 360, 330]}, "conductivity_over_relaxation_time_by_axis_1e18_per_ohm_m_s": {"a": {"300 K": [510, 510, 500, 460], "600 K": [510, 510, 500, 460], "900 K": [510, 510, 500, 460]}, "c": {"300 K": [75, 75, 75, 78], "600 K": [75, 75, 75, 77], "900 K": [74, 74, 74, 75]}}, "undoped_seebeck_coefficient_microvolt_per_K": {"300 K": -6, "600 K": -11, "900 K": -17}, "undoped_seebeck_coefficient_with_scattering_by_density_of_states_microvolt_per_K": {"300 K": -7, "600 K": -13, "900 K": -17}, "undoped_seebeck_coefficient_by_axis_microvolt_per_K": {"a": {"300 K": -6, "600 K": -12, "900 K": -18}, "c": {"300 K": 3, "600 K": 5, "900 K": 4}}, "undoped_conductivity_over_relaxation_time_1e18_per_ohm_m_s": {"300 K": 360, "600 K": 360, "900 K": 360}, "undoped_conductivity_over_relaxation_time_by_axis_1e18_per_ohm_m_s": {"a": {"300 K": 510, "600 K": 510, "900 K": 510}, "c": {"300 K": 75, "600 K": 75, "900 K": 74}}, "undoped_carriers_of_each_sign_per_cm3": {"300 K": 3.2e+21, "600 K": 3.2e+21, "900 K": 3.2e+21}, "fermi_level_below_the_valence_band_top_eV": {"300 K": [2.44, 2.44, 2.45, 2.55], "600 K": [2.44, 2.44, 2.45, 2.55], "900 K": [2.44, 2.44, 2.45, 2.55]}, "conductivity_mass_in_electron_masses": {"300 K": [0.59, 0.59, 0.6, 0.64], "600 K": [0.6, 0.6, 0.6, 0.64], "900 K": [0.6, 0.6, 0.6, 0.64]}, "seebeck_mass_in_electron_masses": {"300 K": [null, null, null, null], "600 K": [null, null, null, null], "900 K": [0.12, 0.12, 0.12, 0.11]}, "overlap_of_these_bands_eV": 3.35}, "ground_state": {"method": "r²SCAN", "program": "dft", "energy_above_hull_meV_per_atom": 0, "magnetic_order": "none"}, "notes_on_the_results": {"notes": ["The undoped crystal's own electrons and holes change the coefficient by 10 μV/K or more up to 10²¹ per cm³ at 300 K, up to 10²¹ at 600 K and up to 10²¹ at 900 K, and the second set's often at heavier doping and lower temperature too. Those values, of which some even have their sign reversed, hang on the overlap, and on giving electrons and holes the same relaxation time. r²SCAN can close a real gap. HSE06 gives these bands no gap.", "The bands have an overlap of 3.35 eV, against an overlap of 3.34 eV without spin–orbit coupling. A narrow gap or an overlap can change much with the method, and these results with it.", "Within 0.3 eV of their top, the valence bands have maxima at a point near k = (0, 0, 0.21) (2 valleys). Here k is in the reciprocal axes of the conventional cell. Valleys with a barrier of under 15 meV between them count as one.", "BoltzTraP2 interpolated the bands from 780 k-points that symmetry leaves distinct, and misses further points in and around the overlap by about 5 meV.", "If the real crystal has a gap, even HSE06 may leave it too narrow or closed, since the structure was relaxed without one, which can move the bonds that set it.", "The undoped values hang on the overlap, and the coefficient above all on the assumption that electrons and holes have the same relaxation time.", "No doping that was calculated gives the coefficient the carriers' own sign, so they have no power factor."]}, "run_times": {"this_property": ["r²SCAN+SOC single point with band energies, 4 runs (6 atoms, 512 k-points): from 13 s (bands at 50 k-points) to 26 s (bands at 253 k-points) on 16 vCPUs (AMD EPYC), summing to 77 s.", "BoltzTraP2, band interpolation and Boltzmann transport (6 atoms, 10 bands, 780 irreducible k-points): 33 s on 4 vCPUs (AMD EPYC).", "BoltzTraP2, band interpolation and search for valleys (6 atoms, 10 bands, 780 irreducible k-points): 26 s on 4 vCPUs (AMD EPYC).", "Together these used 24 vCPU-minutes."]}}